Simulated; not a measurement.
{"material": "β-Al₁.₂₅In₀.₅Ga₀.₂₅O₃/β-Al₀.₅In₀.₂₅Ga₁.₂₅O₃ on β-Al₁.₂₅In₀.₅Ga₀.₂₅O₃(010)", "family": "junctions of β-Ga₂O₃'s alloys", "design": {"substrate": "beta-Al1.25In0.5Ga0.25O3", "face": "010", "first": "beta-Al1.25In0.5Ga0.25O3", "second": "beta-Al0.5In0.25Ga1.25O3"}, "junction": "β-Al₁.₂₅In₀.₅Ga₀.₂₅O₃/β-Al₀.₅In₀.₂₅Ga₁.₂₅O₃ on β-Al₁.₂₅In₀.₅Ga₀.₂₅O₃(010)", "structure": "β-gallia", "substrate": "β-Al₁.₂₅In₀.₅Ga₀.₂₅O₃", "face": "(010)", "method": {"program": "dft", "version": "0.2.0 for most permittivities and relaxations of superlattices", "settings": "PAW at 520 eV. Each layer is relaxed in r²SCAN as a strained bulk crystal. Its band edges are those of a dielectric-dependent hybrid, which is PBE0 with its share of exact exchange set once to the inverse of the layer's electronic permittivity in r²SCAN. r²SCAN adds the shifts from a finer k-mesh and from spin–orbit coupling. The potentials at the atoms of an r²SCAN superlattice line up the two layers, whose middles are held while the interfaces relax, and the barriers are the mean of its two interfaces'."}, "check_against_measurements": {"summary": "The barrier for electrons was compared with 10 measured junctions of β-(Al,Ga)₂O₃ on β-Ga₂O₃ (Bhuiyan et al., 2020, 2021 and 2023; Wakabayashi et al., 2018), each a valence offset from photoemission plus measured gaps, with up to 52% Al, which was rounded to eighths. Its mean error was 0.07 eV in a value and 0.12 eV in a change between two junctions, but nine of the ten come from one laboratory and are uncertain by 0.15 to 0.2 eV, and four are on (100), which isn't offered here since its calculated value depends by up to 0.2 eV on where the alloy's cell is cut. The barrier for holes, on which the type of alignment rests, failed its check, and the face's effect, alloys with In or more Al, other substrates and the gaps are unchecked.", "properties": {"barrier for electrons": {"bar": "met", "least_change_taken_as_resolved": "0.2 eV"}}, "failed": {"barrier for holes": "an error in a change of 0.133 eV, against a bar of 0.06 and 0.125 for predicting no change"}}, "warnings": "An alloy is one small ordered cell, the interfaces are undoped, and the atoms don't vibrate. Whether a layer could be grown, or would relax its strain, separate or take another structure, is untested.", "definitions": "The barrier for electrons is the second layer's conduction edge less the first's, and that for holes is the first's valence edge less the second's. Of the four methods, the last is the result, and the only one that the check against measurements speaks of. The substrate only sets the lattice in the plane. Strain is positive under tension, against a lattice that in an alloy is interpolated linearly between calculated ones.", "barriers_from_the_first_layer_into_the_second_eV": {"r²SCAN": {"electrons": -0.187, "holes": -0.066}, "HSE06": {"electrons": -0.13, "holes": -0.092}, "dielectric-dependent hybrid": {"electrons": -0.204, "holes": -0.256}, "that hybrid with spin–orbit coupling": {"electrons": -0.205, "holes": -0.257}}, "calculated_alignment": "straddling (type I)", "layers": [{"material": "β-Al₁.₂₅In₀.₅Ga₀.₂₅O₃", "is_an_ordered_model_of_an_alloy": true, "strains_along_the_cell_vectors_in_the_plane_percent": [0.0, 0.0], "principal_strains_in_the_plane_percent": [0.0, 0.0], "strain_along_the_growth_percent": 0.45, "mean_bonds_A": {"In–O": 2.138, "Al–O": 1.974, "Al–O in tetrahedra": 1.783, "Ga–O in tetrahedra": 1.825}, "electronic_permittivity_r2scan": 3.32, "share_of_exact_exchange": 0.301, "orbitals_of_the_edges_r2scan": {"valence": {"O 2p": 0.969, "Al 3p": 0.019}, "conduction": {"O 2s": 0.272, "O 2p": 0.115, "In 5s": 0.267, "In 5p": 0.021, "Al 3s": 0.172, "Al 3p": 0.009, "Ga 4s": 0.142}}, "gap_eV": {"r²SCAN": 3.273, "HSE06": 4.345, "dielectric-dependent hybrid": 5.589, "that hybrid with spin–orbit coupling": 5.591}, "structure_before_relaxing_A": {"symbols": ["O", "O", "O", "O", "O", "O", "O", "O", "O", "O", "O", "O", "In", "In", "Al", "Al", "Al", "Al", "Al", "Ga"], "cell": [[5.796, 0.0, 0.0], [-2.772943, 12.023382, 0.0], [0.0, 0.0, 3.052]], "positions": [[0.180024, 1.983858, 0.0], [2.783429, 2.080045, 0.0], [0.114192, 5.963597, 0.0], [2.908865, 6.059784, 0.0], [0.239628, 9.943337, 0.0], [2.843033, 10.039524, 0.0], [4.295336, 0.048094, 1.526], [1.6261, 3.931646, 1.526], [4.229504, 4.027833, 1.526], [-1.206447, 7.995549, 1.526], [1.396957, 8.091736, 1.526], [-1.272279, 11.975288, 1.526], [3.033255, 4.08795, 0.0], [-0.010198, 7.935432, 0.0], [1.376273, 1.923741, 1.526], [1.646784, 10.099641, 1.526], [4.358255, 1.082104, 0.0], [-1.335198, 10.941277, 0.0], [0.051273, 4.929586, 1.526], [2.971784, 7.093795, 1.526]]}, "structure_after_relaxing_A": {"symbols": ["O", "O", "O", "O", "O", "O", "O", "O", "O", "O", "O", "O", "In", "In", "Al", "Al", "Al", "Al", "Al", "Ga"], "cell": [[5.796, 0.0, 0.0], [-2.772943, 12.023382, 0.0], [0.0, 0.0, 3.065629]], "positions": [[0.158764, 1.756572, 0.0], [2.737411, 1.861389, 0.0], [0.141021, 5.768634, 0.0], [2.864373, 6.169412, 0.0], [0.282814, 10.167092, 0.0], [2.852048, 10.274099, 0.0], [4.307648, 0.109487, 1.532814], [1.438601, 3.718016, 1.532814], [4.353495, 3.993403, 1.532814], [-1.283507, 8.101518, 1.532814], [1.555545, 8.332977, 1.532814], [-1.294039, 11.923771, 1.532814], [2.961758, 4.014825, 0.0], [0.090115, 7.97095, 0.0], [1.30202, 1.74214, 1.532814], [1.69919, 10.295278, 1.532814], [4.338214, 0.999492, 0.0], [-1.320694, 11.020765, 0.0], [0.05937, 4.84334, 1.532814], [2.986421, 7.170659, 1.532814]]}}, {"material": "β-Al₀.₅In₀.₂₅Ga₁.₂₅O₃", "is_an_ordered_model_of_an_alloy": true, "strains_along_the_cell_vectors_in_the_plane_percent": [-0.31, 0.12], "principal_strains_in_the_plane_percent": [-0.43, 0.41], "strain_along_the_growth_percent": -0.29, "mean_bonds_A": {"In–O": 2.133, "Ga–O": 1.997, "Al–O": 1.956, "Ga–O in tetrahedra": 1.845}, "electronic_permittivity_r2scan": 3.59, "share_of_exact_exchange": 0.278, "orbitals_of_the_edges_r2scan": {"valence": {"O 2p": 0.983, "Ga 3d": 0.01}, "conduction": {"O 2s": 0.294, "O 2p": 0.065, "In 5s": 0.136, "Ga 4s": 0.416, "Ga 4p": 0.007, "Al 3s": 0.076}}, "gap_eV": {"r²SCAN": 3.02, "HSE06": 4.123, "dielectric-dependent hybrid": 5.129, "that hybrid with spin–orbit coupling": 5.13}, "structure_before_relaxing_A": {"symbols": ["O", "O", "O", "O", "O", "O", "O", "O", "O", "O", "O", "O", "In", "Ga", "Al", "Al", "Ga", "Ga", "Ga", "Ga"], "cell": [[5.796, 0.0, 0.0], [-2.772943, 12.023382, 0.0], [0.0, 0.0, 3.054239]], "positions": [[0.180024, 1.983858, 0.0], [2.783429, 2.080045, 0.0], [0.114192, 5.963597, 0.0], [2.908865, 6.059784, 0.0], [0.239628, 9.943337, 0.0], [2.843033, 10.039524, 0.0], [4.295336, 0.048094, 1.52712], [1.6261, 3.931646, 1.52712], [4.229504, 4.027833, 1.52712], [-1.206447, 7.995549, 1.52712], [1.396957, 8.091736, 1.52712], [-1.272279, 11.975288, 1.52712], [3.033255, 4.08795, 0.0], [-0.010198, 7.935432, 0.0], [1.376273, 1.923741, 1.52712], [1.646784, 10.099641, 1.52712], [4.358255, 1.082104, 0.0], [-1.335198, 10.941277, 0.0], [0.051273, 4.929586, 1.52712], [2.971784, 7.093795, 1.52712]]}, "structure_after_relaxing_A": {"symbols": ["O", "O", "O", "O", "O", "O", "O", "O", "O", "O", "O", "O", "In", "Ga", "Al", "Al", "Ga", "Ga", "Ga", "Ga"], "cell": [[5.796, 0.0, 0.0], [-2.772943, 12.023382, 0.0], [0.0, 0.0, 3.045037]], "positions": [[0.17449, 1.811832, 0.0], [2.689812, 1.90985, 0.0], [0.187335, 6.042328, 0.0], [2.960145, 6.223031, 0.0], [0.268706, 9.993031, 0.0], [2.792196, 10.077775, 0.0], [4.281289, -0.047302, 1.522518], [1.483178, 3.781318, 1.522518], [4.389077, 3.994718, 1.522518], [-1.147799, 8.067044, 1.522518], [1.434287, 8.225254, 1.522518], [-1.319199, 11.959961, 1.522518], [2.992822, 4.08159, 0.0], [0.050658, 8.008143, 0.0], [1.307059, 1.79175, 1.522518], [1.630146, 10.141288, 1.522518], [4.322642, 0.986282, 0.0], [-1.36508, 10.929478, 0.0], [0.083591, 5.00583, 1.522518], [3.015212, 7.250615, 1.522518]]}}], "superlattice": {"thicknesses_A": {"β-Al₀.₅In₀.₂₅Ga₁.₂₅O₃": 10.7, "β-Al₁.₂₅In₀.₅Ga₀.₂₅O₃": 10.7}, "atoms_held": [2, 5, 9, 12, 16, 19, 22, 25, 29, 32, 36, 39, 44, 47, 50, 53, 58, 61, 64, 67, 71, 74, 78, 81, 85, 88, 93, 96, 100, 103, 107, 110, 113, 116, 121, 124, 127, 130, 135, 138], "structure_before_relaxing_A": {"symbols": ["O", "O", "O", "O", "O", "O", "O", "O", "O", "O", "O", "O", "O", "O", "O", "O", "O", "O", "O", "O", "O", "O", "O", "O", "O", "O", "O", "O", "O", "O", "O", "O", "O", "O", "O", "O", "O", "O", "O", "O", "O", "O", "In", "In", "In", "In", "Ga", "Ga", "Ga", "Al", "Al", "Al", "Al", "Al", "Al", "Al", "Ga", "Ga", "Ga", "Ga", "Ga", "Ga", "Ga", "Ga", "Ga", "Ga", "Ga", "Ga", "Ga", "Ga", "O", "O", "O", "O", "O", "O", "O", "O", "O", "O", "O", "O", "O", "O", "O", "O", "O", "O", "O", "O", "O", "O", "O", "O", "O", "O", "O", "O", "O", "O", "O", "O", "O", "O", "O", "O", "O", "O", "O", "O", "O", "O", "In", "In", "In", "In", "In", "In", "In", "Al", "Al", "Al", "Al", "Al", "Al", "Al", "Al", "Al", "Al", "Al", "Al", "Al", "Al", "Al", "Al", "Al", "Al", "Ga", "Ga", "Ga"], "cell": [[5.796, 0.0, 0.0], [-2.772943, 12.023382, 0.0], [0.0, 0.0, 21.387331]], "positions": [[0.17449, 1.811832, 0.0], [0.17449, 1.811832, 3.045037], [0.17449, 1.811832, 6.090074], [0.17449, 1.811832, 9.135111], [2.689812, 1.90985, 3.045037], [2.689812, 1.90985, 6.090074], [2.689812, 1.90985, 9.135111], [0.187335, 6.042328, 0.0], [0.187335, 6.042328, 3.045037], [0.187335, 6.042328, 6.090074], [0.187335, 6.042328, 9.135111], [2.960145, 6.223031, 3.045037], [2.960145, 6.223031, 6.090074], [2.960145, 6.223031, 9.135111], [0.268706, 9.993031, 0.0], [0.268706, 9.993031, 3.045037], [0.268706, 9.993031, 6.090074], [0.268706, 9.993031, 9.135111], [2.792196, 10.077775, 3.045037], [2.792196, 10.077775, 6.090074], [2.792196, 10.077775, 9.135111], [1.508346, 11.97608, 1.522518], [1.508346, 11.97608, 4.567555], [1.508346, 11.97608, 7.612592], [1.483178, 3.781318, 1.522518], [1.483178, 3.781318, 4.567555], [1.483178, 3.781318, 7.612592], [1.483178, 3.781318, 10.657629], [4.389077, 3.994718, 1.522518], [4.389077, 3.994718, 4.567555], [4.389077, 3.994718, 7.612592], [-1.147799, 8.067044, 1.522518], [-1.147799, 8.067044, 4.567555], [-1.147799, 8.067044, 7.612592], [-1.147799, 8.067044, 10.657629], [1.434287, 8.225254, 1.522518], [1.434287, 8.225254, 4.567555], [1.434287, 8.225254, 7.612592], [-1.319199, 11.959961, 1.522518], [-1.319199, 11.959961, 4.567555], [-1.319199, 11.959961, 7.612592], [-1.319199, 11.959961, 10.657629], [2.992822, 4.08159, 0.0], [2.992822, 4.08159, 3.045037], [2.992822, 4.08159, 6.090074], [2.992822, 4.08159, 9.135111], [0.050658, 8.008143, 3.045037], [0.050658, 8.008143, 6.090074], [0.050658, 8.008143, 9.135111], [1.307059, 1.79175, 1.522518], [1.307059, 1.79175, 4.567555], [1.307059, 1.79175, 7.612592], [1.630146, 10.141288, 1.522518], [1.630146, 10.141288, 4.567555], [1.630146, 10.141288, 7.612592], [1.630146, 10.141288, 10.657629], [4.322642, 0.986282, 0.0], [4.322642, 0.986282, 3.045037], [4.322642, 0.986282, 6.090074], [4.322642, 0.986282, 9.135111], [-1.36508, 10.929478, 3.045037], [-1.36508, 10.929478, 6.090074], [-1.36508, 10.929478, 9.135111], [0.083591, 5.00583, 1.522518], [0.083591, 5.00583, 4.567555], [0.083591, 5.00583, 7.612592], [3.015212, 7.250615, 1.522518], [3.015212, 7.250615, 4.567555], [3.015212, 7.250615, 7.612592], [3.015212, 7.250615, 10.657629], [0.158764, 1.756572, 12.190444], [0.158764, 1.756572, 15.256073], [0.158764, 1.756572, 18.321702], [2.737411, 1.861389, 12.190444], [2.737411, 1.861389, 15.256073], [2.737411, 1.861389, 18.321702], [2.737411, 1.861389, 0.0], [0.141021, 5.768634, 12.190444], [0.141021, 5.768634, 15.256073], [0.141021, 5.768634, 18.321702], [2.864373, 6.169412, 12.190444], [2.864373, 6.169412, 15.256073], [2.864373, 6.169412, 18.321702], [2.864373, 6.169412, 0.0], [0.282814, 10.167092, 12.190444], [0.282814, 10.167092, 15.256073], [0.282814, 10.167092, 18.321702], [2.852048, 10.274099, 12.190444], [2.852048, 10.274099, 15.256073], [2.852048, 10.274099, 18.321702], [2.852048, 10.274099, 0.0], [4.307648, 0.109487, 10.657629], [4.307648, 0.109487, 13.723258], [4.307648, 0.109487, 16.788887], [4.307648, 0.109487, 19.854516], [1.438601, 3.718016, 13.723258], [1.438601, 3.718016, 16.788887], [1.438601, 3.718016, 19.854516], [4.353495, 3.993403, 10.657629], [4.353495, 3.993403, 13.723258], [4.353495, 3.993403, 16.788887], [4.353495, 3.993403, 19.854516], [-1.283507, 8.101518, 13.723258], [-1.283507, 8.101518, 16.788887], [-1.283507, 8.101518, 19.854516], [1.555545, 8.332977, 10.657629], [1.555545, 8.332977, 13.723258], [1.555545, 8.332977, 16.788887], [1.555545, 8.332977, 19.854516], [-1.294039, 11.923771, 13.723258], [-1.294039, 11.923771, 16.788887], [-1.294039, 11.923771, 19.854516], [2.961758, 4.014825, 12.190444], [2.961758, 4.014825, 15.256073], [2.961758, 4.014825, 18.321702], [0.090115, 7.97095, 12.190444], [0.090115, 7.97095, 15.256073], [0.090115, 7.97095, 18.321702], [0.090115, 7.97095, 0.0], [1.30202, 1.74214, 10.657629], [1.30202, 1.74214, 13.723258], [1.30202, 1.74214, 16.788887], [1.30202, 1.74214, 19.854516], [1.69919, 10.295278, 13.723258], [1.69919, 10.295278, 16.788887], [1.69919, 10.295278, 19.854516], [4.338214, 0.999492, 12.190444], [4.338214, 0.999492, 15.256073], [4.338214, 0.999492, 18.321702], [-1.320694, 11.020765, 12.190444], [-1.320694, 11.020765, 15.256073], [-1.320694, 11.020765, 18.321702], [-1.320694, 11.020765, 0.0], [0.05937, 4.84334, 10.657629], [0.05937, 4.84334, 13.723258], [0.05937, 4.84334, 16.788887], [0.05937, 4.84334, 19.854516], [2.986421, 7.170659, 13.723258], [2.986421, 7.170659, 16.788887], [2.986421, 7.170659, 19.854516]]}, "structure_after_relaxing_A": {"symbols": ["O", "O", "O", "O", "O", "O", "O", "O", "O", "O", "O", "O", "O", "O", "O", "O", "O", "O", "O", "O", "O", "O", "O", "O", "O", "O", "O", "O", "O", "O", "O", "O", "O", "O", "O", "O", "O", "O", "O", "O", "O", "O", "In", "In", "In", "In", "Ga", "Ga", "Ga", "Al", "Al", "Al", "Al", "Al", "Al", "Al", "Ga", "Ga", "Ga", "Ga", "Ga", "Ga", "Ga", "Ga", "Ga", "Ga", "Ga", "Ga", "Ga", "Ga", "O", "O", "O", "O", "O", "O", "O", "O", "O", "O", "O", "O", "O", "O", "O", "O", "O", "O", "O", "O", "O", "O", "O", "O", "O", "O", "O", "O", "O", "O", "O", "O", "O", "O", "O", "O", "O", "O", "O", "O", "O", "O", "In", "In", "In", "In", "In", "In", "In", "Al", "Al", "Al", "Al", "Al", "Al", "Al", "Al", "Al", "Al", "Al", "Al", "Al", "Al", "Al", "Al", "Al", "Al", "Ga", "Ga", "Ga"], "cell": [[5.796, 0.0, 0.0], [-2.772943, 12.023382, 0.0], [0.0, 0.0, 21.387331]], "positions": [[0.189928, 1.808746, -0.018795], [0.183688, 1.811031, 3.041671], [0.17449, 1.811832, 6.090074], [0.186004, 1.804162, 9.145655], [2.68632, 1.893456, 3.051943], [2.689812, 1.90985, 6.090074], [2.690844, 1.901844, 9.144375], [0.164312, 5.832535, -0.116209], [0.168865, 6.019709, 3.007278], [0.187335, 6.042328, 6.090074], [0.175397, 5.982795, 9.24364], [2.922801, 6.177666, 3.084494], [2.960145, 6.223031, 6.090074], [2.920671, 6.183134, 9.093203], [0.269239, 10.142567, 0.00583], [0.276347, 10.014274, 3.059538], [0.268706, 9.993031, 6.090074], [0.277676, 10.023091, 9.124086], [2.794432, 10.124943, 3.050568], [2.792196, 10.077775, 6.090074], [2.788247, 10.15402, 9.140906], [1.51905, 12.024745, 1.520708], [1.508346, 11.97608, 4.567555], [1.505357, 11.994429, 7.618468], [1.486792, 3.746077, 1.520206], [1.483178, 3.781318, 4.567555], [1.481797, 3.782571, 7.615244], [1.448618, 3.769849, 10.667761], [4.359182, 3.951146, 1.506786], [4.389077, 3.994718, 4.567555], [4.393215, 4.005799, 7.61383], [-1.222542, 8.091666, 1.679656], [-1.147799, 8.067044, 4.567555], [-1.138538, 8.043956, 7.598156], [-1.21656, 8.097047, 10.501795], [1.483601, 8.271369, 1.610646], [1.434287, 8.225254, 4.567555], [1.441744, 8.228248, 7.61581], [-1.313969, 11.945008, 1.470042], [-1.319199, 11.959961, 4.567555], [-1.315267, 11.965349, 7.613159], [-1.304878, 11.946642, 10.717028], [2.963147, 4.059066, -0.020011], [2.989812, 4.049878, 3.047958], [2.992822, 4.08159, 6.090074], [2.993583, 4.052936, 9.140114], [0.062327, 8.023126, 3.092125], [0.050658, 8.008143, 6.090074], [0.072262, 8.015014, 9.092095], [1.311877, 1.76953, 1.513536], [1.307059, 1.79175, 4.567555], [1.305381, 1.791605, 7.609922], [1.666788, 10.205238, 1.513235], [1.630146, 10.141288, 4.567555], [1.631039, 10.165121, 7.623796], [1.664243, 10.221449, 10.683097], [4.33172, 1.005028, -0.0195], [4.330441, 0.995449, 3.056296], [4.322642, 0.986282, 6.090074], [4.330714, 0.990202, 9.150963], [-1.352611, 10.948728, 3.027553], [-1.36508, 10.929478, 6.090074], [-1.350015, 10.958546, 9.156898], [0.068739, 4.933008, 1.502877], [0.083591, 5.00583, 4.567555], [0.088262, 5.021641, 7.649036], [2.996429, 7.215585, 1.587415], [3.015212, 7.250615, 4.567555], [3.019304, 7.243776, 7.602213], [3.00339, 7.214346, 10.597264], [0.14994, 1.773035, 12.199321], [0.158764, 1.756572, 15.256073], [0.159534, 1.764366, 18.316968], [2.743926, 1.885011, 12.184367], [2.737411, 1.861389, 15.256073], [2.738678, 1.863969, 18.324068], [2.686397, 1.897367, -0.019593], [0.16284, 5.784886, 12.235313], [0.141021, 5.768634, 15.256073], [0.138101, 5.777771, 18.295634], [2.912752, 6.218287, 12.150016], [2.864373, 6.169412, 15.256073], [2.870532, 6.181933, 18.336165], [2.922511, 6.216148, 0.040159], [0.270983, 10.134487, 12.183873], [0.282814, 10.167092, 15.256073], [0.283803, 10.155716, 18.307491], [2.854432, 10.206928, 12.195081], [2.852048, 10.274099, 15.256073], [2.861284, 10.247627, 18.307733], [2.852242, 10.205598, -0.006984], [4.296956, 0.033478, 10.722149], [4.306952, 0.095561, 13.726159], [4.307648, 0.109487, 16.788887], [4.308805, 0.055715, 19.793406], [1.446877, 3.720853, 13.723564], [1.438601, 3.718016, 16.788887], [1.445979, 3.735413, 19.830799], [4.389701, 4.037104, 10.66463], [4.354521, 3.993167, 13.726074], [4.353495, 3.993403, 16.788887], [4.356917, 3.988181, 19.841307], [-1.279907, 8.104355, 13.707714], [-1.283507, 8.101518, 16.788887], [-1.296425, 8.135327, 19.865834], [1.490075, 8.276971, 10.571225], [1.537316, 8.322114, 13.709693], [1.555545, 8.332977, 16.788887], [1.532293, 8.324736, 19.866949], [-1.297739, 11.923012, 13.722164], [-1.294039, 11.923771, 16.788887], [-1.303574, 11.916513, 19.843594], [2.976055, 4.053605, 12.185702], [2.961758, 4.014825, 15.256073], [2.961438, 4.027108, 18.313936], [0.062688, 7.94856, 12.139489], [0.090115, 7.97095, 15.256073], [0.080241, 7.966716, 18.33057], [0.048607, 7.975309, 0.043009], [1.309603, 1.773125, 10.679453], [1.302248, 1.749499, 13.722199], [1.30202, 1.74214, 16.788887], [1.31814, 1.748513, 19.838419], [1.693353, 10.271931, 13.730771], [1.69919, 10.295278, 16.788887], [1.705099, 10.255041, 19.834087], [4.334292, 1.001474, 12.206197], [4.338214, 0.999492, 15.256073], [4.340547, 1.006991, 18.30764], [-1.33192, 10.992676, 12.209576], [-1.320694, 11.020765, 15.256073], [-1.318341, 11.007087, 18.313021], [-1.335182, 10.996122, -0.026011], [0.08236, 4.91673, 10.682476], [0.062758, 4.839839, 13.738284], [0.05937, 4.84334, 16.788887], [0.059181, 4.840498, 19.808169], [2.981928, 7.179555, 13.714305], [2.986421, 7.170659, 16.788887], [2.979374, 7.189123, 19.871679]]}}, "run_times": ["r²SCAN relaxation of a strained layer in the DFT code, 2 runs (20 atoms): 27 to 34 s each on 16 vCPUs (AMD EPYC).", "r²SCAN bands and permittivity of a strained layer in the DFT code, 2 runs (20 atoms): 73 to 88 s each on 16 vCPUs (AMD EPYC).", "r²SCAN, HSE06, dielectric-dependent hybrid and spin–orbit levels of a strained layer in the DFT code, 2 runs (20 atoms): 72 to 351 s each on 16 vCPUs (AMD EPYC, Intel Xeon).", "r²SCAN relaxation of the superlattice (140 atoms): 92 s on 16 vCPUs (AMD EPYC)."]}